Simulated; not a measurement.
{"formula": "Hg", "space_group": "Im-3m", "property": "relaxed structure and formation energy", "method": {"name": "r²SCAN", "program": "our DFT code", "known_error": "On elements in our tests, it missed measured volumes by 1.5% on average. Its competing phases and elements may have used any of our builds. Put on one zero, their energies agreed within 0.13 meV per atom in nine of ten, but about one magnetic run in fifty ended in another state."}, "notes": ["The values with spin–orbit coupling rest on a further run, with no atom moved. All the others leave it out. In our tests on six compounds, our DFT code and VASP differed by 0.01 eV per atom on average in the coupling's effect on the formation energy.", "The hull is built from a list of measured and predicted phases of these elements, in the same method. Most of those were relaxed by a learned potential and then loosely by DFT, which in a few left the potential's cell as it was.", "The states at the Fermi level are averaged over about 0.1 eV.", "The relaxed crystal is itself among the listed phases, one from the Materials Project."], "caution": "Some of these results are doubtful; see the notes after them.", "structure": {"cell": {"a": 3.78}, "sites": [["Hg", "2a", 0, 0, 0]], "relaxed_in": "r²SCAN", "before_relaxation": {"source": "a calculated one from the Materials Project", "space_group": "I-42d", "cell": {"a": 6.454, "c": 6.689}, "sites": [["Hg", "8d", 0.2043, 0.25, 0.125]]}}, "values": {"formation_energy_eV_per_atom": -0.007, "energy_above_hull_meV_per_atom": 0, "cohesive_energy_eV_per_atom": 0.47, "band_gap_eV": 0.0, "states_at_fermi_level_per_eV_per_atom": 0.19, "unenhanced_sommerfeld_coefficient_mJ_per_K2_per_mol_of_atoms": 0.45, "density_g_per_cm3": 12.33, "volume_Å3_per_atom": 27.01, "magnetic_order": "none", "formation_energy_with_spin_orbit_eV_per_atom": 0.027, "band_gap_with_spin_orbit_eV": 0.0, "states_at_fermi_level_with_spin_orbit_per_eV_per_atom": 0.2, "dimensions_of_bonding": 3, "is_polar": false, "nearest_neighbours_Å": {"Hg–Hg": 3.27}, "neighbours": {"Hg": "8 Hg at 3.27 Å [cube]"}}, "measured": ["Measured on Hg (α, R-3m): Sommerfeld coefficient 1.79 mJ/(K²·mol of atoms).", "Measured on Hg (α (trigonal), R-3m): Sommerfeld coefficient 1.81 mJ/(K²·mol of atoms).", "Measured on Hg (solid): band gap 0 eV (a metal, no gap).", "Measured on Hg (solid, R-3m): band gap 0 eV (a metal, no gap).", "Measured on Hg (solid, R-3m): cohesive energy 15.45 kcal/mol (heat of sublimation at 0 K).", "Measured on Hg (solid, R-3m): cohesive energy 68 kJ/mol.", "Measured on Hg (solid, R-3m): cohesive energy 0.69 eV per atom.", "Measured on Hg (solid, R-3m): density 14.19 g/cm³ (frozen solid).", "Measured on Hg (solid, R-3m): density 14.26 g/cm³ (single crystal, 227 K).", "Measured on Hg (solid, R-3m): density 14.17 g/cm³ (234.3 K, solid at melting point).", "Measured on Hg (P21/c): volume 45.13 Å³/atom (diffraction)."], "notes_on_the_results": {"notes": ["DFT reaches this structure both by itself and after a learned potential has taken the relaxation's first steps. No distortion of lower symmetry was looked for, except any that an order of spins or orbitals brings, so the crystal may be unstable against one.", "The crystal's relaxation began in space group I-42d with 4 atoms in the primitive cell, and ended within 0.03 Å of the higher symmetry of space group Im-3m.", "The formation energy is relative to solid Hg.", "Another structure of this formula, one from the Materials Project in space group I4/mmm, lies 1 meV per atom above the crystal, which counts as a tie, and has nearly the same volume.", "No lower state came from starting with parallel spins."]}, "run_times": {"relaxation_and_ground_state": ["The learned potential PET-MAD, first guess at the structure, which DFT may not use (4 atoms): 12 s on 4 vCPUs (Intel Xeon).", "Our DFT code, r²SCAN single point, 9 runs: from 5 s (4 atoms, 7×7×7 k-mesh, light settings) to 11 s (4 atoms, 7×7×7 k-mesh, spin-polarised, light settings) on 4 vCPUs (AMD EPYC), summing to 58 s.", "Our DFT code, r²SCAN relaxation, 7 runs: from 8 s (1 atom, 15×15×15 k-mesh, 5 steps) to 17 s (4 atoms, 7×7×7 k-mesh, 7 steps) on 4 vCPUs (AMD EPYC), summing to 85 s.", "Our DFT code, r²SCAN relaxation (4 atoms, 2,000 k-points, 10 steps): 30 s on 16 vCPUs (AMD EPYC).", "Our DFT code, r²SCAN single point with band energies (1 atom, 12×12×12 k-mesh, bands at 256 k-points): 6 s on 4 vCPUs (AMD EPYC).", "Our DFT code, r²SCAN single point with density of states (1 atom, 18×18×18 k-mesh): 10 s on 4 vCPUs (AMD EPYC).", "Our DFT code, r²SCAN+SOC single point with density of states (1 atom, 18×18×18 k-mesh): 14 s on 4 vCPUs (AMD EPYC).", "Together these used 20 vCPU-minutes."]}}